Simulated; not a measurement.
{"formula": "Tl5Ag3(P2S6)2", "space_group": "C2/c", "property": "orbital make-up of the electronic states", "method": {"name": "r²SCAN+rVV10, with Löwdin's projections of the states", "program": "our DFT code", "known_error": "In our tests on 61 crystals, our DFT code and VASP agreed within 0.05 eV on a centre and 1 point on a share nine times in ten, but another choice of orbitals often changes a share by 10 to 60% of itself, and typically moves a centre by 0.1 eV, or by 0.3 for an early metal's d and 0.7 for a metal's p."}, "notes": ["Our DFT code projects the states on free atoms' orbitals, made orthogonal by Löwdin's method, and our own script averages over energy, so counts and shares are approximate.", "A shell's centre is the mean energy of the middle 80% of its filled states, over all its element's atoms, and its marks are the means around their 10% and 90% points. Its count includes its share of the bonds, so a formally empty shell has one too.", "The shares of the highest filled and the lowest empty state are means over any states that are degenerate with them. Those within 0.3 eV can differ, since a flatter band nearby can outweigh that state.", "The rest of the states lies in shells that aren't named, such as most elements' outer s, or in no orbital, as between the atoms. Most metals' empty p shells aren't projected on, so their neighbours' counts and shares take in part of that weight.", "These states are calculated without spin–orbit coupling, which would split Tl 6p.", "The remaining notes are on the crystal's structure and ground state.", "r²SCAN+rVV10 puts Cu's and Ag's filled d levels too high, so such a compound's gap is typically 0.6 to 1.1 eV too narrow, and can close.", "With spin–orbit coupling a gap in r²SCAN+rVV10 is usually too narrow, so it needn't be nearer the real one than the gap without."], "caution": "The crystal's structure or ground state is in some doubt; see the notes after the results.", "values": {"filled_shells": {"Tl 6s": {"electrons_per_atom": 1.9, "centre_eV": -4.27, "lower_mark_eV": -6.2, "upper_mark_eV": -1.1}, "Tl 6p": {"electrons_per_atom": 0.9, "centre_eV": null, "lower_mark_eV": null, "upper_mark_eV": -1.2}, "Ag 4d": {"electrons_per_atom": 9.8, "centre_eV": -3.31, "lower_mark_eV": -4.5, "upper_mark_eV": -1.5}, "P 3p": {"electrons_per_atom": 2.9, "centre_eV": null, "lower_mark_eV": null, "upper_mark_eV": -2.9}, "S 3p": {"electrons_per_atom": 4.6, "centre_eV": -2.93, "lower_mark_eV": -6.5, "upper_mark_eV": -0.8}}, "shares_within_0.3_eV_of_the_valence_band_top_percent": {"S 3p": 70, "Ag 4d": 21, "Tl 6s": 3, "Tl 6p": 2, "P 3p": 1, "the rest": 3}, "shares_within_0.3_eV_of_the_conduction_band_bottom_percent": {"Tl 6p": 40, "S 3p": 20, "P 3p": 10, "Ag 4d": 1, "Tl 6s": 1, "the rest": 28}, "shares_of_the_highest_filled_state_percent": {"S 3p": 72, "Ag 4d": 22, "Tl 6s": 2, "Tl 6p": 2, "the rest": 2}, "shares_of_the_lowest_empty_state_percent": {"Tl 6p": 44, "S 3p": 19, "P 3p": 9, "Ag 4d": 1, "the rest": 27}}, "structure": {"cell": {"a": 25.682, "b": 7.37, "c": 12.884, "beta": 109.79}, "sites": [["Tl", "4e", 0, 0.0029, 0.25], ["Tl", "8f", 0.1579, 0.1053, 0.6157], ["Tl", "8f", 0.1601, 0.3714, 0.2689], ["Ag", "4e", 0, 0.5199, 0.25], ["Ag", "8f", 0.117, 0.344, 0.9624], ["P", "8f", 0.015, 0.352, 0.5074], ["P", "8f", 0.2393, 0.1584, 0.9244], ["S", "8f", 0.0526, 0.1906, 0.0458], ["S", "8f", 0.063, 0.3176, 0.668], ["S", "8f", 0.0628, 0.3282, 0.4096], ["S", "8f", 0.1604, 0.0689, 0.8887], ["S", "8f", 0.2042, 0.4563, 0.5305], ["S", "8f", 0.2464, 0.3183, 0.8013]], "relaxed_in": "r²SCAN+rVV10", "starting_structure": "a calculated one from the Materials Project"}, "ground_state": {"method": "r²SCAN+rVV10", "program": "our DFT code", "energy_above_hull_meV_per_atom": 0, "magnetic_order": "none"}, "notes_on_the_results": {"notes": ["Part of Tl 6p lies far down, among the s bands, which pull its lower mark down to −13.8 eV, and can pull its centre too, which comes out at −4.57 eV, so neither is given as a value.", "Part of P 3p lies far down, among the s bands, which pull its lower mark down to −13.5 eV, and can pull its centre too, which comes out at −7.45 eV, so neither is given as a value.", "Energies are from the valence-band top, and states are counted down to −12 eV, or −17 for Tl 6s, Tl 6p, P 3p and S 3p. A shell may have gaps between its marks, so its centre is a mean and needn't be a level. Weight in a distant band can pull a mark far out, and the centre too.", "The remaining notes are on the crystal's structure and ground state.", "The ground state's band edges weren't searched for again with spin–orbit coupling, so its gap with that may be too wide."]}, "run_times": {"this_property": ["Our DFT code, r²SCAN+rVV10 single point with density of states (48 atoms, 48 k-points, 320-point k-mesh for the density of states): 7.2 min on 16 vCPUs (AMD EPYC)."]}}